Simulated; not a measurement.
{"material": "LaLuO₃/Ba₀.₅Sr₀.₅ZrO₃ on LaLuO₃(001)", "family": "junctions of perovskite oxides", "design": {"substrate": "LaLuO3", "face": "001", "first": "LaLuO3", "second": "Ba0.5Sr0.5ZrO3"}, "junction": "LaLuO₃/Ba₀.₅Sr₀.₅ZrO₃ on LaLuO₃(001)", "structure": "perovskite", "substrate": "LaLuO₃", "face": "(001)", "method": {"program": "dft", "version": "0.2.0 for most permittivities and relaxations of superlattices", "settings": "PAW at 520 eV. Each layer is relaxed in r²SCAN as a strained bulk crystal. Its band edges are those of a dielectric-dependent hybrid, which is PBE0 with its share of exact exchange set once to the inverse of the layer's electronic permittivity in r²SCAN. r²SCAN adds the shifts from a finer k-mesh and from spin–orbit coupling. The potentials at the atoms of an r²SCAN superlattice line up the two layers, whose middles are held while the interfaces relax, and the barriers are the mean of its two interfaces'."}, "check_against_measurements": {"summary": "The barrier for holes was compared with five measured junctions (Schafranek et al., 2011; Treske et al., 2015; Baniecki et al., 2017; Kim et al., 2019; Hoffmann et al., 2026), which are too few for a verdict. Two of the five are photoemission values that their authors think 0.3 and 0.4 eV too small, and two more junctions were left out since laboratories disagree. Its mean error was 0.58 eV in a value, more than the measured values' mean size of 0.34 eV, and 0.43 eV in a change between two junctions, which beats predicting no change (0.73 eV) only through one of the five. Two barriers calculated as 1.1 eV were measured as 0.16 and 0.30 eV, and one calculated as −0.54 eV as 0.15 eV. HSE06, which hadn't been chosen beforehand, did better on the same five, with 0.37 eV in a value and 0.16 eV in a change. The barrier for electrons did worse than predicting no change, with a mean error of 1.2 eV on six junctions, whose values were derived from valence offsets and gaps, or from tunnelling fits that their authors call underestimates (Kim et al., 2017 and 2019; Cho et al., 2021). Alloys and the gaps are unchecked.", "properties": {"barrier for holes": {"bar": "missed, with too few cases, an error in a change of 0.43 eV, against a bar of 0.35 and 0.73 for predicting no change, and an error in a value of 0.58 eV, against a bar of 0.17", "least_change_taken_as_resolved": "0.75 eV"}}, "failed": {"barrier for electrons": "an error in a change of 0.83 eV, against a bar of 0.13 and 0.27 for predicting no change"}}, "warnings": "An alloy is one small ordered cell, the interfaces are undoped, and the atoms don't vibrate. Whether a layer could be grown, or would relax its strain, separate or take another structure, is untested. Each bulk layer keeps a centre of inversion, so a ferroelectric is calculated unpolarised. The superlattice's free planes can polarise. In five junctions with a titanate, barring their moves in the plane changed the r²SCAN line-up by up to 0.05 eV. Relaxed in the DFT code's r²SCAN, eleven alloys' lattice constants lay from 0.1% below to 0.8% above the interpolated ones, so an alloy's strains can be out by that much. Two B cations in equal amounts are in rock-salt order, whose gap may be far from a random alloy's. The layers share an AO plane at one interface and a BO₂ plane at the other, and the barriers are the mean of the two. Those planes leave no charge even where the cations' valences differ, so any electron gas is left out.", "definitions": "The barrier for electrons is the second layer's conduction edge less the first's, and that for holes is the first's valence edge less the second's. Of the four methods, the last is the result, and the only one that the check against measurements speaks of. The substrate only sets the lattice in the plane. Strain is positive under tension, against a lattice that in an alloy is interpolated linearly between calculated ones.", "barriers_from_the_first_layer_into_the_second_eV": {"r²SCAN": {"electrons": -1.323, "holes": 0.694}, "HSE06": {"electrons": -1.744, "holes": 0.441}, "dielectric-dependent hybrid": {"electrons": -1.728, "holes": 0.46}, "that hybrid with spin–orbit coupling": {"electrons": -1.746, "holes": 0.673}}, "calculated_alignment": "staggered (type II)", "layers": [{"material": "LaLuO₃", "is_an_ordered_model_of_an_alloy": false, "strains_along_the_cell_vectors_in_the_plane_percent": [0.0, 0.0], "principal_strains_in_the_plane_percent": [0.0, 0.0], "strain_along_the_growth_percent": 0.03, "mean_bonds_A": {"Lu–O": 2.211}, "warning": "The spin–orbit shift of a valence edge with Lu 4f in it is r²SCAN's, and is too large. In LaLuO₃ the DFT code gives 0.21 eV in r²SCAN, and 0.04 eV in the hybrid itself.", "mean_B_O_B_angles_degrees": {"in the plane": 143.3, "across the plane": 139.9}, "electronic_permittivity_r2scan": 4.36, "share_of_exact_exchange": 0.229, "orbitals_of_the_edges_r2scan": {"valence": {"O 2p": 0.685, "Lu 5p": 0.006, "Lu 4f": 0.269, "La 5p": 0.005, "La 5d": 0.026, "La 4f": 0.008}, "conduction": {"O 2p": 0.017, "Lu 5d": 0.306, "La 5d": 0.125, "La 4f": 0.551}}, "gap_eV": {"r²SCAN": 4.587, "HSE06": 6.241, "dielectric-dependent hybrid": 6.767, "that hybrid with spin–orbit coupling": 6.562}, "structure_before_relaxing_A": {"symbols": ["O", "O", "O", "O", "O", "O", "O", "O", "O", "O", "O", "O", "Lu", "Lu", "Lu", "Lu", "La", "La", "La", "La"], "cell": [[5.915, 0.0, 0.0], [0.0, 5.915, 0.0], [0.0, 0.0, 8.365]], "positions": [[1.330875, 1.626625, -0.209127], [4.288375, 1.330875, 0.209127], [1.626625, 4.584125, -0.209127], [4.584125, 4.288375, 0.209127], [0.295747, 0.0, 2.09125], [2.661753, 2.9575, 2.09125], [1.330875, 1.626625, 4.391627], [4.288375, 1.330875, 3.973373], [1.626625, 4.584125, 4.391627], [4.584125, 4.288375, 3.973373], [-0.295747, 0.0, 6.27375], [3.253247, 2.9575, 6.27375], [0.0, 0.0, 0.0], [2.9575, 2.9575, 0.0], [0.0, 0.0, 4.1825], [2.9575, 2.9575, 4.1825], [2.9575, 0.0, 2.09125], [0.0, 2.9575, 2.09125], [2.9575, 0.0, 6.27375], [0.0, 2.9575, 6.27375]]}, "structure_after_relaxing_A": {"symbols": ["O", "O", "O", "O", "O", "O", "O", "O", "O", "O", "O", "O", "Lu", "Lu", "Lu", "Lu", "La", "La", "La", "La"], "cell": [[5.915, 0.0, 0.0], [0.0, 5.915, 0.0], [0.0, 0.0, 8.367468]], "positions": [[1.164442, 1.797795, 7.836551], [4.121942, 1.159705, 0.530917], [1.793058, 4.755295, 7.836551], [4.750558, 4.117205, 0.530917], [0.707586, 0.289029, 2.091867], [2.249914, 3.246529, 2.091867], [1.164442, 1.797795, 4.714651], [4.121942, 1.159705, 3.652817], [1.793058, 4.755295, 4.714651], [4.750558, 4.117205, 3.652817], [5.207414, -0.289029, 6.275601], [3.665086, 2.668471, 6.275601], [0.0, 0.0, -0.0], [2.9575, 2.9575, -0.0], [0.0, 0.0, 4.183734], [2.9575, 2.9575, 4.183734], [3.028921, -0.263099, 2.091867], [-0.071421, 2.694401, 2.091867], [2.886079, 0.263099, 6.275601], [0.071421, 3.220599, 6.275601]]}}, {"material": "Ba₀.₅Sr₀.₅ZrO₃", "is_an_ordered_model_of_an_alloy": true, "strains_along_the_cell_vectors_in_the_plane_percent": [0.6, 0.6], "principal_strains_in_the_plane_percent": [0.6, 0.6], "strain_along_the_growth_percent": -0.35, "mean_bonds_A": {"Zr–O": 2.106}, "mean_B_O_B_angles_degrees": {"in the plane": 166.1, "across the plane": 161.5}, "electronic_permittivity_r2scan": 4.37, "share_of_exact_exchange": 0.229, "orbitals_of_the_edges_r2scan": {"valence": {"O 2p": 0.997}, "conduction": {"O 2p": 0.018, "Zr 4d": 0.982}}, "gap_eV": {"r²SCAN": 3.958, "HSE06": 4.938, "dielectric-dependent hybrid": 5.5, "that hybrid with spin–orbit coupling": 5.488}, "structure_before_relaxing_A": {"symbols": ["O", "O", "O", "O", "O", "O", "O", "O", "O", "O", "O", "O", "Zr", "Zr", "Zr", "Zr", "Ba", "Sr", "Ba", "Sr"], "cell": [[5.915, 0.0, 0.0], [0.0, 5.915, 0.0], [0.0, 0.0, 8.285444]], "positions": [[1.330875, 1.626625, -0.20715], [4.288375, 1.330875, 0.20715], [1.626625, 4.584125, -0.20715], [4.584125, 4.288375, 0.20715], [0.29573, 0.0, 2.071361], [2.66177, 2.9575, 2.071361], [1.330875, 1.626625, 4.349873], [4.288375, 1.330875, 3.935572], [1.626625, 4.584125, 4.349873], [4.584125, 4.288375, 3.935572], [-0.29573, 0.0, 6.214083], [3.25323, 2.9575, 6.214083], [0.0, 0.0, 0.0], [2.9575, 2.9575, 0.0], [0.0, 0.0, 4.142722], [2.9575, 2.9575, 4.142722], [2.9575, 0.0, 2.071361], [0.0, 2.9575, 2.071361], [2.9575, 0.0, 6.214083], [0.0, 2.9575, 6.214083]]}, "structure_after_relaxing_A": {"symbols": ["O", "O", "O", "O", "O", "O", "O", "O", "O", "O", "O", "O", "Zr", "Zr", "Zr", "Zr", "Ba", "Sr", "Ba", "Sr"], "cell": [[5.915, 0.0, 0.0], [0.0, 5.915, 0.0], [0.0, 0.0, 8.286177]], "positions": [[1.347603, 1.610176, 7.972053], [4.336548, 1.37891, 0.03797], [1.578452, 4.53609, 8.248207], [4.567397, 4.304824, 0.314124], [0.21305, 0.25507, 2.071544], [2.658357, 2.793404, 2.071544], [1.347603, 1.610176, 4.457212], [4.336548, 1.37891, 4.105119], [1.578452, 4.53609, 4.181058], [4.567397, 4.304824, 3.828965], [5.70195, -0.25507, 6.214632], [3.256643, 3.121596, 6.214632], [-0.0, -0.0, 0.0], [2.9575, 2.9575, 0.0], [-0.0, -0.0, 4.143088], [2.9575, 2.9575, 4.143088], [2.983838, -0.033872, 2.071544], [0.034237, 2.896822, 2.071544], [2.931162, 0.033872, 6.214632], [-0.034237, 3.018178, 6.214632]]}}], "superlattice": {"thicknesses_A": {"Ba₀.₅Sr₀.₅ZrO₃": 22.8, "LaLuO₃": 27.2}, "atoms_held": [1, 3, 6, 8, 11, 14, 17, 20, 23, 26, 29, 31, 34, 36, 39, 42, 45, 48, 51, 53, 56, 59, 63, 66, 70, 73, 76, 79, 82, 85, 89, 92, 95, 98, 102, 105, 108, 111, 115, 118], "structure_before_relaxing_A": {"symbols": ["O", "O", "O", "O", "O", "O", "O", "O", "O", "O", "O", "O", "O", "O", "O", "O", "O", "O", "O", "O", "O", "O", "O", "O", "O", "O", "O", "O", "O", "O", "O", "O", "O", "Zr", "Zr", "Zr", "Zr", "Zr", "Zr", "Zr", "Zr", "Zr", "Zr", "Zr", "Ba", "Ba", "Ba", "Sr", "Sr", "Sr", "Ba", "Ba", "Sr", "Sr", "Sr", "O", "O", "O", "O", "O", "O", "O", "O", "O", "O", "O", "O", "O", "O", "O", "O", "O", "O", "O", "O", "O", "O", "O", "O", "O", "O", "O", "O", "O", "O", "O", "O", "O", "O", "O", "O", "O", "O", "O", "Lu", "Lu", "Lu", "Lu", "Lu", "Lu", "Lu", "Lu", "Lu", "Lu", "Lu", "Lu", "Lu", "La", "La", "La", "La", "La", "La", "La", "La", "La", "La", "La", "La", "La"], "cell": [[5.915, 0.0, 0.0], [0.0, 5.915, 0.0], [0.0, 0.0, 49.981258]], "positions": [[1.347603, 1.610176, 49.667134], [1.347603, 1.610176, 7.972053], [1.347603, 1.610176, 16.25823], [4.336548, 1.37891, 8.324147], [4.336548, 1.37891, 16.610324], [1.578452, 4.53609, 49.943288], [1.578452, 4.53609, 8.248207], [1.578452, 4.53609, 16.534384], [4.567397, 4.304824, 8.600301], [4.567397, 4.304824, 16.886478], [0.21305, 0.25507, 2.071544], [0.21305, 0.25507, 10.357721], [0.21305, 0.25507, 18.643898], [2.658357, 2.793404, 2.071544], [2.658357, 2.793404, 10.357721], [2.658357, 2.793404, 18.643898], [1.347603, 1.610176, 4.457212], [1.347603, 1.610176, 12.743389], [1.347603, 1.610176, 21.029566], [4.336548, 1.37891, 4.105119], [4.336548, 1.37891, 12.391296], [4.336548, 1.37891, 20.677473], [1.578452, 4.53609, 4.181058], [1.578452, 4.53609, 12.467235], [1.578452, 4.53609, 20.753412], [4.567397, 4.304824, 3.828965], [4.567397, 4.304824, 12.115142], [4.567397, 4.304824, 20.401319], [5.70195, 5.65993, 6.214632], [5.70195, 5.65993, 14.500809], [3.256643, 3.121596, 6.214632], [3.256643, 3.121596, 14.500809], [3.256643, 3.121596, 22.786986], [0.0, 0.0, 0.0], [0.0, 0.0, 8.286177], [0.0, 0.0, 16.572354], [2.9575, 2.9575, 8.286177], [2.9575, 2.9575, 16.572354], [0.0, 0.0, 4.143088], [0.0, 0.0, 12.429265], [0.0, 0.0, 20.715442], [2.9575, 2.9575, 4.143088], [2.9575, 2.9575, 12.429265], [2.9575, 2.9575, 20.715442], [2.983838, 5.881128, 2.071544], [2.983838, 5.881128, 10.357721], [2.983838, 5.881128, 18.643898], [0.034237, 2.896822, 2.071544], [0.034237, 2.896822, 10.357721], [0.034237, 2.896822, 18.643898], [2.931162, 0.033872, 6.214632], [2.931162, 0.033872, 14.500809], [5.880763, 3.018178, 6.214632], [5.880763, 3.018178, 14.500809], [5.880763, 3.018178, 22.786986], [1.164442, 1.797795, 24.347937], [1.164442, 1.797795, 32.715405], [1.164442, 1.797795, 41.082873], [4.121942, 1.159705, 25.409771], [4.121942, 1.159705, 33.777239], [4.121942, 1.159705, 42.144707], [4.121942, 1.159705, 0.530917], [1.793058, 4.755295, 24.347937], [1.793058, 4.755295, 32.715405], [1.793058, 4.755295, 41.082873], [4.750558, 4.117205, 25.409771], [4.750558, 4.117205, 33.777239], [4.750558, 4.117205, 42.144707], [4.750558, 4.117205, 0.530917], [0.707586, 0.289029, 26.970721], [0.707586, 0.289029, 35.338189], [0.707586, 0.289029, 43.705657], [2.249914, 3.246529, 26.970721], [2.249914, 3.246529, 35.338189], [2.249914, 3.246529, 43.705657], [1.164442, 1.797795, 29.593505], [1.164442, 1.797795, 37.960973], [1.164442, 1.797795, 46.328441], [4.121942, 1.159705, 28.531671], [4.121942, 1.159705, 36.899139], [4.121942, 1.159705, 45.266607], [1.793058, 4.755295, 29.593505], [1.793058, 4.755295, 37.960973], [1.793058, 4.755295, 46.328441], [4.750558, 4.117205, 28.531671], [4.750558, 4.117205, 36.899139], [4.750558, 4.117205, 45.266607], [5.207414, 5.625971, 22.786987], [5.207414, 5.625971, 31.154455], [5.207414, 5.625971, 39.521923], [5.207414, 5.625971, 47.889391], [3.665086, 2.668471, 31.154455], [3.665086, 2.668471, 39.521923], [3.665086, 2.668471, 47.889391], [0.0, -0.0, 24.878854], [0.0, -0.0, 33.246322], [0.0, -0.0, 41.61379], [2.9575, 2.9575, 24.878854], [2.9575, 2.9575, 33.246322], [2.9575, 2.9575, 41.61379], [2.9575, 2.9575, 0.0], [0.0, -0.0, 29.062588], [0.0, -0.0, 37.430056], [0.0, -0.0, 45.797524], [2.9575, 2.9575, 29.062588], [2.9575, 2.9575, 37.430056], [2.9575, 2.9575, 45.797524], [3.028921, 5.651901, 26.970721], [3.028921, 5.651901, 35.338189], [3.028921, 5.651901, 43.705657], [5.843579, 2.694401, 26.970721], [5.843579, 2.694401, 35.338189], [5.843579, 2.694401, 43.705657], [2.886079, 0.263099, 22.786987], [2.886079, 0.263099, 31.154455], [2.886079, 0.263099, 39.521923], [2.886079, 0.263099, 47.889391], [0.071421, 3.220599, 31.154455], [0.071421, 3.220599, 39.521923], [0.071421, 3.220599, 47.889391]]}, "structure_after_relaxing_A": {"symbols": ["O", "O", "O", "O", "O", "O", "O", "O", "O", "O", "O", "O", "O", "O", "O", "O", "O", "O", "O", "O", "O", "O", "O", "O", "O", "O", "O", "O", "O", "O", "O", "O", "O", "Zr", "Zr", "Zr", "Zr", "Zr", "Zr", "Zr", "Zr", "Zr", "Zr", "Zr", "Ba", "Ba", "Ba", "Sr", "Sr", "Sr", "Ba", "Ba", "Sr", "Sr", "Sr", "O", "O", "O", "O", "O", "O", "O", "O", "O", "O", "O", "O", "O", "O", "O", "O", "O", "O", "O", "O", "O", "O", "O", "O", "O", "O", "O", "O", "O", "O", "O", "O", "O", "O", "O", "O", "O", "O", "O", "Lu", "Lu", "Lu", "Lu", "Lu", "Lu", "Lu", "Lu", "Lu", "Lu", "Lu", "Lu", "Lu", "La", "La", "La", "La", "La", "La", "La", "La", "La", "La", "La", "La", "La"], "cell": [[5.915, 0.0, 0.0], [0.0, 5.915, 0.0], [0.0, 0.0, 49.981258]], "positions": [[1.235153, 1.644378, 49.464449], [1.347603, 1.610176, 7.972053], [1.360062, 1.589137, 16.276968], [4.336548, 1.37891, 8.324147], [4.363203, 1.405606, 16.686974], [1.708871, 4.712596, 49.492297], [1.578452, 4.53609, 8.248207], [1.556879, 4.512565, 16.460404], [4.567397, 4.304824, 8.600301], [4.543418, 4.317083, 16.876419], [0.286978, 0.183472, 2.047168], [0.21305, 0.25507, 10.357721], [0.299187, 0.155275, 18.651331], [2.559414, 2.892932, 2.103311], [2.658357, 2.793404, 10.357721], [2.576012, 2.902569, 18.662927], [1.356527, 1.569166, 4.456072], [1.347603, 1.610176, 12.743389], [1.411044, 1.585727, 21.087754], [4.358138, 1.394541, 4.025522], [4.336548, 1.37891, 12.391296], [4.350736, 1.351717, 20.461954], [1.524304, 4.488958, 4.278096], [1.578452, 4.53609, 12.467235], [1.71478, 4.637292, 21.078696], [4.529947, 4.322521, 3.847262], [4.567397, 4.304824, 12.115142], [4.67112, 4.243202, 20.351597], [5.671759, 5.685829, 6.21654], [5.70195, 5.65993, 14.500809], [3.270252, 3.090812, 6.220093], [3.256643, 3.121596, 14.500809], [3.504031, 2.766997, 22.721779], [-0.040584, -0.003392, -0.031043], [0.0, 0.0, 8.286177], [0.002459, -0.024947, 16.579864], [2.9575, 2.9575, 8.286177], [2.93879, 2.959076, 16.579823], [-0.003838, -0.024935, 4.145079], [0.0, 0.0, 12.429265], [-0.007347, 0.022982, 20.743833], [2.937288, 2.943796, 4.135148], [2.9575, 2.9575, 12.429265], [3.029271, 3.005056, 20.737267], [2.970509, 5.842966, 2.088405], [2.983838, 5.881128, 10.357721], [2.980184, 5.874115, 18.64468], [0.015929, 2.841516, 2.188373], [0.034237, 2.896822, 10.357721], [-0.011191, 2.834033, 18.578528], [2.932418, 0.02729, 6.218409], [2.931162, 0.033872, 14.500809], [5.884982, 3.01712, 6.225393], [5.880763, 3.018178, 14.500809], [5.988083, 3.148521, 22.754573], [1.267844, 1.725017, 24.332217], [1.164442, 1.797795, 32.715405], [1.169651, 1.796381, 41.079387], [4.152898, 1.160736, 25.305555], [4.121942, 1.159705, 33.777239], [4.13612, 1.174032, 42.159569], [4.179379, 1.108846, 0.12728], [1.886684, 4.812692, 24.379977], [1.793058, 4.755295, 32.715405], [1.790543, 4.753961, 41.076619], [4.773685, 4.123651, 25.389716], [4.750558, 4.117205, 33.777239], [4.74497, 4.128642, 42.151838], [4.867378, 4.102691, 0.300846], [0.719998, 0.290945, 26.958846], [0.707586, 0.289029, 35.338189], [0.720789, 0.294725, 43.706677], [2.254935, 3.257518, 26.955936], [2.249914, 3.246529, 35.338189], [2.241294, 3.253261, 43.698339], [1.179877, 1.79302, 29.59299], [1.164442, 1.797795, 37.960973], [1.172956, 1.793916, 46.351676], [4.143668, 1.181567, 28.475966], [4.121942, 1.159705, 36.899139], [4.131283, 1.157289, 45.288844], [1.787011, 4.747982, 29.599615], [1.793058, 4.755295, 37.960973], [1.812032, 4.765483, 46.332717], [4.752171, 4.128088, 28.508924], [4.750558, 4.117205, 36.899139], [4.753494, 4.125604, 45.264356], [5.322122, 5.739883, 22.722161], [5.206408, 5.630432, 31.145998], [5.207414, 5.625971, 39.521923], [5.291782, 5.637493, 47.906096], [3.670052, 2.667263, 31.145978], [3.665086, 2.668471, 39.521923], [3.641772, 2.720306, 47.849859], [0.054693, -0.012776, 24.862589], [0.0, 0.0, 33.246322], [0.005954, 0.002324, 41.613955], [2.952151, 2.97278, 24.869543], [2.9575, 2.9575, 33.246322], [2.956281, 2.961366, 41.613071], [3.019927, 2.981841, -0.022416], [0.006501, 0.004044, 29.04737], [0.0, 0.0, 37.430056], [0.027815, -0.007904, 45.78978], [2.964333, 2.965318, 29.048434], [2.9575, 2.9575, 37.430056], [2.94776, 2.966041, 45.786867], [3.05063, 5.665573, 26.914198], [3.028921, 5.651901, 35.338189], [3.046653, 5.65558, 43.714663], [5.845605, 2.699377, 26.947555], [5.843579, 2.694401, 35.338189], [5.836821, 2.695791, 43.705676], [2.912523, 0.295505, 22.840468], [2.8817, 0.263828, 31.150282], [2.886079, 0.263099, 39.521923], [2.906202, 0.282266, 47.90266], [0.079004, 3.222778, 31.145092], [0.071421, 3.220599, 39.521923], [0.058312, 3.186089, 47.934134]]}}, "run_times": ["r²SCAN relaxation of a strained layer in the DFT code, 4 runs (20 atoms): 60 to 99 s each on 16 vCPUs (AMD EPYC).", "r²SCAN bands and permittivity of a strained layer in the DFT code, 2 runs (20 atoms): 79 to 189 s each on 16 vCPUs (AMD EPYC).", "r²SCAN, HSE06, dielectric-dependent hybrid and spin–orbit levels of a strained layer in the DFT code, 2 runs (20 atoms): 180 to 479 s each on 16 vCPUs (AMD EPYC, Intel Xeon).", "r²SCAN relaxation of the superlattice (120 atoms): 337 s on 16 vCPUs (AMD EPYC)."]}